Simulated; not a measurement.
{"material": "amorphous SiO₂/largely crystalline HfO₂ with an oxide layer of Yb", "family": "dipole layers between amorphous silica and largely crystalline hafnia", "design": {"dopant": "Yb", "codopant": null, "share": 50}, "added_cations_1e14_per_cm2": {"Yb": 7.26}, "method": "Learned potentials made this structure. NEP89 quenched the two films, and PET-MAD relaxed them, and then, with every mass set to 25 u, melted the middle of the stack at 5000 K, held it at 3200 K for 4.5 ps, cooled it to 1400 K in 9 ps and then to 100 K, and relaxed it. r²SCAN in VASP at 420 eV (PAW, Γ point, dipole correction) then relaxed it for up to 12 steps, towards 0.12 eV/Å. Atoms tagged 0 stayed where the potentials put them, and those tagged 2 moved as one body. A threshold shift is the vacuum step of a blank, which is the same stack with a layer of HfO₂, less this stack's. The learned potential is poor for open 4f shells, so it melted Lu in place of Yb, and only the DFT relaxation tells the two apart. There Yb is trivalent, with its 4f electrons held in the core, so their levels are left out of the gap. Our DFT code has no PAW file of Eu, Gd or Yb with 4f in the core, so VASP calculated these cells. The undoped ones are our DFT code's.", "check_against_measurements": "This method missed its check: for six elements, differences between mean shifts were 0.32 V off, where 0.25 was allowed and predicting no change gives 0.44. That supports a large change's direction, and not its size. The other quantities are unchecked. No measured shift was compared for Yb.", "limits": "There is no silicon channel, gate metal or fixed charge, and the layer was put at the interface by hand. The potentials have no explicit long-range electrostatics. PET-MAD's energies favour large dipoles more than r²SCAN's do, so it probably exaggerates differences between layers. The slab's free faces can set its gap. The melt's height is fixed by an assumed volume for each oxide, which the added thickness mostly repeats.", "note": "This is one small glass. Its step scatters from glass to glass by 0.6 to 1.2 V, depending on the layer, so only the mean of many is a prediction. A state's shares are of its weight inside VASP's PAW spheres, and another division would give other shares.", "zero_of_the_shifts": "The blank only adds HfO₂ to HfO₂, which should shift nothing, yet its vacuum step lies 0.26 ± 0.05 V from that of the stack with no layer, for an unknown cause. So the zero of these shifts is unsure by about that much, and those from the blank were mostly more negative than the measured ones.", "threshold_shift_of_all_cells_V": {"mean": -0.272, "standard_error": 0.088, "cells": 127, "mean_from_the_stack_with_no_layer": -0.004}, "r2SCAN": {"vacuum_step_hafnia_less_silica_eV": -2.978, "slab_gap_eV": 3.223, "highest_filled_state_shares": {"O": 0.94, "Si": 0.01, "Hf": 0.0, "Yb": 0.05}, "lowest_empty_state_shares": {"O": 0.15, "Si": 0.0, "Hf": 0.85, "Yb": 0.0}, "threshold_shift_V": 1.688, "largest_force_left_eV_per_angstrom": 0.229, "dopants": {"Yb": {"effective_coordination_number": 4.88, "oxygen_bond_angstrom": 2.189, "share_of_its_oxygens_on_Si": 0.65, "share_of_its_oxygens_on_Hf": 0.45}}, "Si_O_Si_bridges": 36, "oxygens_on_one_Si": 24, "O_O_bonds": 0}, "structure_from_the_learned_potentials": {"cell_angstrom": [10.5, 10.5, 29.0], "elements": "O O O Si O Si Si Si Si O O O Si O O Si O O Si O Si O O Si O Si O Si O Si O O O O O Si O O Si O Si O O O O O O Si O O O O O O O Si O Si Si Si Si O Si O O O O O Si O O O O Hf O Hf Hf O O O O O O O O O Hf Hf O O O Hf O Hf O O O O Hf O Hf O O O Hf O Hf Hf O O O O Hf Hf Hf O Hf Hf O Hf O O O Hf Hf Hf O O O Hf O Hf O O O O O O O O Hf O O O Yb O Yb O Yb O O Yb O O O Yb O Yb O Yb O O O Yb", "tags": "10100111100101111100001100001000111111010101001000010001111010110101010022122122122221112121112222212211211121221221111211112212122111212111122211111111111111111111", "positions_angstrom": [[3.18, 5.332, 9.958], [8.64, 5.703, 7.53], [2.317, 9.822, 9.175], [5.654, 4.928, 6.72], [6.681, 10.021, 8.83], [6.129, 1.06, 9.167], [0.679, 4.773, 14.216], [4.144, 6.306, 10.862], [1.727, 4.878, 9.283], [6.353, 4.644, 8.167], [8.553, 8.902, 7.412], [10.202, 5.928, 13.545], [1.719, 0.686, 8.511], [10.241, 3.986, 15.327], [8.04, 6.541, 11.949], [8.709, 3.418, 15.333], [2.874, 2.322, 11.679], [9.488, 1.123, 11.926], [2.967, 1.622, 5.942], [2.766, 3.223, 5.631], [8.082, 9.222, 8.909], [2.188, 3.916, 8.0], [7.788, 7.704, 9.621], [9.146, 10.079, 11.491], [8.873, 7.211, 5.383], [7.969, 4.474, 8.377], [9.904, 9.843, 5.371], [2.728, 4.519, 6.585], [5.758, 6.106, 10.614], [0.227, 0.651, 5.912], [0.451, 7.987, 6.753], [4.494, 1.259, 5.449], [3.874, 5.884, 12.445], [9.171, 9.923, 9.865], [8.121, 4.994, 9.922], [2.53, 8.254, 9.472], [1.228, 1.619, 9.672], [7.41, 0.499, 14.122], [8.563, 2.838, 5.989], [7.523, 9.826, 11.965], [8.208, 5.837, 5.959], [7.146, 1.822, 10.163], [2.876, 1.287, 7.536], [0.523, 10.328, 14.9], [8.455, 3.114, 7.603], [5.592, 3.574, 5.855], [1.336, 7.691, 10.4], [9.53, 8.482, 6.199], [0.432, 0.506, 7.528], [6.58, 5.996, 5.912], [1.726, 0.815, 5.25], [9.954, 8.914, 12.211], [4.114, 5.325, 6.846], [0.811, 6.047, 8.539], [7.326, 1.817, 5.574], [7.081, 9.522, 13.53], [3.933, 10.489, 12.137], [4.208, 1.438, 11.438], [4.049, 9.835, 13.573], [1.43, 6.865, 7.287], [3.182, 1.297, 19.149], [1.761, 5.754, 6.136], [7.339, 6.38, 10.476], [0.756, 4.392, 10.47], [8.563, 4.352, 5.304], [2.934, 8.669, 13.896], [5.712, 1.647, 7.688], [4.683, 1.061, 9.951], [5.797, 2.002, 6.117], [5.513, 9.094, 13.681], [2.737, 7.598, 7.917], [9.898, 2.016, 5.608], [8.222, 3.089, 21.937], [9.696, 10.088, 23.321], [4.626, 3.523, 14.872], [9.698, 3.088, 23.321], [1.859, 8.338, 22.218], [5.862, 6.096, 14.825], [0.492, 4.836, 23.689], [2.972, 6.588, 21.934], [8.563, 1.954, 16.104], [5.693, 6.59, 21.74], [8.551, 1.339, 23.75], [3.3, 4.838, 23.748], [8.22, 6.591, 21.938], [1.108, 3.452, 17.971], [5.39, 3.14, 19.644], [2.207, 9.797, 15.601], [0.491, 8.339, 23.692], [4.386, 1.318, 20.253], [5.692, 10.088, 21.74], [5.449, 10.036, 19.625], [6.643, 10.182, 18.07], [8.081, 1.325, 18.25], [0.446, 3.087, 21.733], [5.74, 1.338, 23.697], [2.974, 3.088, 21.933], [8.552, 8.34, 23.75], [4.446, 3.087, 23.324], [4.382, 8.167, 19.387], [7.109, 1.34, 22.225], [3.299, 1.339, 23.747], [8.086, 3.503, 13.82], [2.086, 5.423, 14.728], [7.111, 4.839, 22.224], [4.264, 4.923, 19.626], [5.585, 4.55, 16.12], [0.154, 6.596, 19.603], [0.443, 10.087, 21.734], [6.824, 4.809, 20.076], [0.444, 6.589, 21.735], [8.552, 4.841, 23.749], [2.626, 4.662, 18.28], [7.107, 8.34, 22.227], [1.861, 4.837, 22.218], [9.143, 10.132, 17.608], [8.065, 4.961, 18.341], [2.699, 8.323, 18.305], [9.628, 1.212, 19.627], [4.443, 10.088, 23.324], [1.719, 1.256, 19.878], [9.511, 4.938, 19.904], [6.618, 6.495, 18.029], [5.519, 6.516, 19.685], [1.86, 1.339, 22.217], [9.696, 6.589, 23.321], [8.916, 3.156, 18.333], [5.741, 4.838, 23.694], [1.558, 4.8, 20.112], [4.444, 6.587, 23.324], [5.695, 3.088, 21.739], [0.209, 10.017, 19.418], [7.855, 4.642, 16.116], [6.781, 8.344, 20.089], [3.298, 8.338, 23.746], [3.975, 5.4, 16.916], [0.491, 1.339, 23.689], [6.855, 1.465, 19.943], [1.32, 9.702, 17.677], [9.274, 6.564, 18.004], [0.054, 3.188, 19.592], [2.971, 10.089, 21.934], [8.22, 10.089, 21.937], [5.739, 8.338, 23.699], [7.381, 1.969, 12.332], [6.307, 3.419, 17.873], [7.906, 6.226, 14.046], [7.97, 8.468, 14.433], [3.708, 6.757, 14.705], [9.573, 8.419, 19.73], [3.136, 8.137, 16.373], [0.732, 2.488, 11.39], [3.669, 0.36, 14.801], [1.587, 8.436, 20.06], [3.868, 7.835, 10.351], [3.47, 3.81, 13.147], [5.269, 2.328, 12.307], [9.081, 10.433, 15.412], [1.246, 3.633, 13.209], [7.99, 8.326, 18.295], [3.651, 10.412, 18.417], [1.696, 6.543, 18.226], [3.597, 2.703, 18.431], [10.334, 6.988, 11.601]]}, "structure_after_r2SCAN": {"cell_angstrom": [10.5, 10.5, 29.0], "elements": "O O O Si O Si Si Si Si O O O Si O O Si O O Si O Si O O Si O Si O Si O Si O O O O O Si O O Si O Si O O O O O O Si O O O O O O O Si O Si Si Si Si O Si O O O O O Si O O O O Hf O Hf Hf O O O O O O O O O Hf Hf O O O Hf O Hf O O O O Hf O Hf O O O Hf O Hf Hf O O O O Hf Hf Hf O Hf Hf O Hf O O O Hf Hf Hf O O O Hf O Hf O O O O O O O O Hf O O O Yb O Yb O Yb O O Yb O O O Yb O Yb O Yb O O O Yb", "tags": "10100111100101111100001100001000111111010101001000010001111010110101010022122122122221112121112222212211211121221221111211112212122111212111122211111111111111111111", "positions_angstrom": [[3.23, 5.341, 9.954], [8.64, 5.703, 7.53], [2.37, 9.851, 9.168], [5.654, 4.928, 6.72], [6.681, 10.021, 8.83], [6.173, 1.068, 9.108], [1.077, 5.061, 14.094], [4.242, 6.371, 10.755], [1.771, 4.882, 9.27], [6.353, 4.644, 8.167], [8.553, 8.902, 7.412], [10.519, 6.135, 13.408], [1.719, 0.686, 8.511], [10.659, 4.167, 15.126], [8.18, 6.536, 11.873], [9.117, 3.748, 14.903], [2.968, 2.218, 11.723], [9.543, 0.973, 12.031], [2.967, 1.622, 5.942], [2.766, 3.223, 5.631], [8.082, 9.222, 8.909], [2.188, 3.916, 8.0], [7.808, 7.699, 9.588], [9.21, 9.941, 11.492], [8.873, 7.211, 5.383], [7.969, 4.474, 8.377], [9.904, 9.843, 5.371], [2.728, 4.519, 6.585], [5.838, 6.066, 10.558], [0.227, 0.651, 5.912], [0.451, 7.987, 6.753], [4.494, 1.259, 5.449], [3.992, 6.059, 12.355], [9.187, 9.909, 9.863], [8.179, 4.97, 9.918], [2.642, 8.296, 9.424], [1.214, 1.601, 9.714], [7.295, 0.794, 13.898], [8.563, 2.838, 5.989], [7.603, 9.681, 11.975], [8.208, 5.837, 5.959], [7.237, 1.814, 10.063], [2.876, 1.287, 7.536], [0.714, 10.825, 14.392], [8.455, 3.114, 7.603], [5.592, 3.574, 5.855], [1.526, 7.691, 10.407], [9.53, 8.482, 6.199], [0.432, 0.506, 7.528], [6.58, 5.996, 5.912], [1.726, 0.815, 5.25], [10.001, 8.706, 12.117], [4.114, 5.325, 6.846], [0.811, 6.047, 8.539], [7.326, 1.817, 5.574], [7.116, 9.732, 13.529], [4.541, 10.559, 11.921], [4.371, 1.553, 11.302], [4.267, 9.971, 13.348], [1.43, 6.865, 7.287], [3.724, 1.863, 18.597], [1.761, 5.754, 6.136], [7.411, 6.376, 10.449], [0.801, 4.404, 10.469], [8.563, 4.352, 5.304], [3.039, 8.901, 13.498], [5.712, 1.647, 7.688], [4.698, 1.235, 9.79], [5.797, 2.002, 6.117], [5.619, 9.13, 13.765], [2.737, 7.598, 7.917], [9.898, 2.016, 5.608], [8.771, 3.655, 21.354], [10.245, 10.654, 22.739], [5.012, 3.845, 14.609], [10.247, 3.654, 22.739], [2.408, 8.904, 21.636], [6.294, 6.438, 14.384], [1.041, 5.402, 23.106], [3.521, 7.154, 21.351], [8.78, 2.362, 15.729], [6.242, 7.156, 21.157], [9.1, 1.905, 23.167], [3.848, 5.404, 23.165], [8.769, 7.157, 21.355], [1.663, 3.968, 17.433], [5.896, 3.704, 19.113], [2.308, 10.081, 15.1], [1.04, 8.904, 23.11], [4.927, 1.881, 19.707], [6.24, 10.654, 21.158], [5.984, 10.583, 19.071], [7.165, 10.74, 17.536], [8.605, 1.848, 17.779], [0.994, 3.653, 21.151], [6.289, 1.903, 23.114], [3.523, 3.654, 21.351], [9.1, 8.906, 23.168], [4.994, 3.653, 22.741], [4.948, 8.712, 18.842], [7.658, 1.905, 21.643], [3.847, 1.905, 23.164], [8.639, 3.551, 13.374], [2.363, 5.776, 14.766], [7.659, 5.405, 21.641], [4.807, 5.489, 19.061], [6.079, 4.955, 15.674], [0.683, 7.149, 19.03], [0.992, 10.653, 21.152], [7.377, 5.383, 19.53], [0.992, 7.154, 21.152], [9.101, 5.406, 23.166], [3.132, 5.227, 17.71], [7.656, 8.905, 21.644], [2.41, 5.402, 21.636], [9.671, 10.672, 17.113], [8.623, 5.477, 17.813], [3.256, 8.913, 17.808], [10.178, 1.76, 19.122], [4.992, 10.653, 22.742], [2.264, 1.823, 19.329], [10.06, 5.492, 19.338], [7.185, 7.012, 17.469], [6.072, 7.06, 19.106], [2.409, 1.904, 21.635], [10.245, 7.154, 22.739], [9.474, 3.684, 17.792], [6.289, 5.403, 23.111], [2.103, 5.327, 19.553], [4.992, 7.152, 22.741], [6.244, 3.653, 21.157], [0.701, 10.552, 18.88], [8.312, 5.082, 15.545], [7.337, 8.895, 19.517], [3.847, 8.904, 23.163], [4.549, 5.96, 16.435], [1.04, 1.905, 23.107], [7.384, 2.013, 19.436], [1.796, 10.209, 17.161], [9.825, 7.076, 17.406], [0.604, 3.726, 19.03], [3.52, 10.654, 21.352], [8.769, 10.655, 21.355], [6.288, 8.904, 23.116], [7.52, 2.138, 12.129], [6.878, 3.954, 17.404], [8.363, 6.778, 13.921], [8.177, 8.932, 14.537], [4.063, 7.05, 14.412], [10.094, 8.936, 19.145], [3.557, 8.591, 15.926], [0.865, 2.478, 11.472], [3.811, 0.623, 14.427], [2.105, 9.006, 19.526], [4.036, 7.887, 10.208], [3.804, 3.917, 12.907], [5.401, 2.6, 12.046], [9.275, 10.938, 14.898], [1.638, 3.95, 13.054], [8.513, 8.851, 17.68], [4.169, 10.939, 17.927], [2.256, 7.108, 17.752], [4.146, 3.275, 17.896], [10.471, 6.788, 11.301]]}, "run_times": ["melt and quench of 2 cells with the learned potential PET-MAD, 64 runs (164 atoms): 2,050 to 5,884 s each on 4 vCPUs (AMD EPYC, Intel Xeon).", "r²SCAN relaxation in VASP, 128 runs (164 atoms): 921 to 14,231 s each on 16 vCPUs (AMD EPYC, Intel Xeon).", "HSE06 single point in VASP, 4 runs (164 atoms): 1,206 to 1,840 s each on 16 vCPUs (AMD EPYC)."]}